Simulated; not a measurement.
{"formula": "La8Ge5Se", "space_group": "I-4", "property": "relaxed structure and formation energy", "method": {"name": "r²SCAN", "program": "dft", "known_error": "On alloys and other crystals with few anions or none in our tests, it missed measured formation enthalpies by 0.05 eV per atom and volumes by 1.5% on average. Its competing phases and elements may have used any of our builds. Put on one zero, their energies agreed within 0.13 meV per atom in nine of ten, but about one magnetic run in fifty ended in another state."}, "notes": ["A learned potential took the relaxation's first steps, and DFT finished it. No distortion of lower symmetry was looked for, except any that an order of spins or orbitals brings, so the crystal may be unstable against one.", "The hull is built from a list of measured and predicted phases of these elements, in the same method. Most of those were relaxed by a learned potential and then loosely by DFT, which in a few left the potential's cell as it was.", "The states at the Fermi level are averaged over about 0.1 eV.", "A label such as La1 counts that element's sites, in the structure's order.", "The formation energy is relative to double hcp La, diamond Ge and trigonal Se.", "Our list of phases has no other structure of this formula, so none was compared."], "caution": "Some of these results are doubtful; see the notes after them.", "values": {"formation_energy_eV_per_atom": -1.116, "energy_above_hull_meV_per_atom": 27, "cohesive_energy_eV_per_atom": 4.93, "band_gap_eV": 0.0, "states_at_fermi_level_per_eV_per_atom": 0.72, "unenhanced_sommerfeld_coefficient_mJ_per_K2_per_mol_of_atoms": 1.69, "density_g_per_cm3": 6.31, "volume_Å3_per_atom": 29.2, "magnetic_order": "ferromagnetic", "kind_of_order_is_decided_in_this_method": false, "net_moment_μB_per_formula_unit": 1.7, "dimensions_of_bonding": 3, "is_polar": false, "nearest_neighbours_Å": {"La–Ge": 3.05, "La–Se": 3.1}, "neighbours": {"La1": "5 Ge at 3.05 to 3.44 Å, 1 Se at 3.45 Å and 4 La (1 at 3.60, 2 at 3.69 and 1 at 3.99 Å)", "La2": "5 Ge at 3.06 to 3.41 Å, 1 Se at 3.10 Å and 4 La at 3.60 to 3.99 Å", "Ge1": "8 La (4 at 3.06 and 4 at 3.41 Å)", "Ge2": "8 La at 3.05 to 3.44 Å", "Se": "8 La (4 at 3.10 and 4 at 3.45 Å)"}, "lowest_mixture_of_other_formulas": [{"formula": "La4Ge3", "space_group": "I-43d", "share_of_atoms": 0.667, "formation_energy_eV_per_atom": -0.974, "structure_is_by_analogy": true}, {"formula": "La3GeSe2", "space_group": "Immm", "share_of_atoms": 0.214, "formation_energy_eV_per_atom": -1.921, "structure_is_from": "OQMD"}, {"formula": "La7Ge3", "space_group": "P6_3mc", "share_of_atoms": 0.119, "formation_energy_eV_per_atom": -0.696, "structure_is_from": "Alexandria"}], "energy_above_that_mixture_meV_per_atom": 27}, "structure": {"cell": {"a": 9.348, "c": 9.355}, "sites": [["La", "8g", 0.067, 0.3144, 0.9378], ["La", "8g", 0.0703, 0.181, 0.3089], ["Ge", "2a", 0, 0, 0], ["Ge", "8g", 0.1263, 0.248, 0.6244], ["Se", "2c", 0, 0.5, 0.25]], "relaxed_in": "r²SCAN", "before_relaxation": {"source": "a calculated one from the Alexandria database", "space_group": "I-4", "cell": {"a": 9.332, "c": 9.335}, "sites": [["La", "8g", 0.068, 0.316, 0.939], ["La", "8g", 0.0709, 0.1814, 0.3074], ["Ge", "2a", 0, 0, 0], ["Ge", "8g", 0.1261, 0.248, 0.6242], ["Se", "2c", 0, 0.5, 0.25]]}}, "notes_on_the_results": {"notes": ["The relaxed crystal is itself among the listed phases, one from Alexandria.", "The magnetic order is undecided, since the lowest states are too close to rank with confidence. DFT often gives a metal weak moments that the real one lacks, so this one's may not be real."]}, "run_times": {"relaxation_and_ground_state": ["The learned potential PET-MAD, first guess at the structure, which DFT may not use (14 atoms): 12 s on 4 vCPUs (Intel Xeon).", "r²SCAN single point, 2 runs (14 atoms): 24 s (108 k-points, light settings) and 27 s (3×3×3 k-mesh, spin-polarised) on 4 vCPUs (AMD EPYC).", "r²SCAN single point, 10 runs (14 atoms): from 17 s to 2.4 min (both of those: 108 k-points, spin-polarised, light settings) on 16 vCPUs (AMD EPYC), summing to 11 min.", "r²SCAN relaxation (14 atoms, 96 k-points, spin-polarised, 5 steps): 38 s on 16 vCPUs (AMD EPYC).", "r²SCAN single point with band energies (14 atoms, 6×6×6 k-mesh, bands at 89 k-points, spin-polarised): 70 s on 16 vCPUs (AMD EPYC).", "Together these used 3.5 vCPU-hours."]}}